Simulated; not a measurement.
{"formula": "MgScVS4", "space_group": "Imma", "property": "a calculation that gave no result", "of": {"calculation": "a fit to the energies of spin orders", "settings": {"transition": "Néel"}}, "method": {"name": "a fit to the energies of spin orders, for the crystal as relaxed in r²SCAN", "program": "The DFT code for the ground state"}, "notes": ["The remaining notes are on the crystal's structure and ground state.", "r²SCAN can choose the wrong magnetic order, or give one to a crystal that really has none."], "caution": "The crystal's structure or ground state is in some doubt; see the notes after the results.", "structure": {"cell": {"a": 7.425, "b": 7.45, "c": 10.346}, "sites": [["Mg", "4e", 0, 0.25, 0.6261], ["Sc", "4a", 0, 0, 0], ["V", "4c", 0.25, 0.25, 0.25], ["S", "8h", 0, 0.0276, 0.2478], ["S", "8i", 0.2372, 0.25, 0.0132]], "relaxed_in": "r²SCAN", "starting_structure": "a calculated one from the Alexandria database"}, "ground_state": {"method": "r²SCAN", "program": "dft", "energy_above_hull_meV_per_atom": 42, "magnetic_order": "antiferromagnetic"}, "notes_on_the_results": {"notes": ["The script that sets up and analyses its runs stopped with an error, which tells nothing about the crystal or the program.", "The remaining notes are on the crystal's structure and ground state.", "In its magnetic order, a distortion strains the crystal by up to 0.9% and shifts atoms by up to 0.03 Å, which is averaged out in the structure that is given.", "Without a U, the gap in r²SCAN of a compound with moments on an open d shell can be several times too narrow."]}, "run_times": {"this_calculation": ["r²SCAN single point, 12 runs (28 atoms, spin-polarised): from 14 s to 54 s (both of those: 32 k-points) on 16 vCPUs, summing to 5.9 min.", "r²SCAN single point, 2 runs (14 atoms, 4×4×4 k-mesh, spin-polarised): 12 s each on 4 vCPUs (AMD EPYC).", "UppASD, classical Heisenberg Monte Carlo temperature scan with the model's ground state, unfinished (4 spins and 8 couplings per cell, supercells of some thousands of spins): 36 s on 16 vCPUs (AMD EPYC).", "Together these used 1.8 vCPU-hours."]}}